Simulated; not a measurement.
{"formula": "BiF5", "space_group": "C2/c", "property": "Bader charges", "method": {"name": "r²SCAN+rVV10, with Bader's analysis of the density", "program": "our DFT code", "known_error": "In our tests on over 100 crystals, our DFT code's and VASP's mean charges of an element differed by 0.01 e in the median, and by about 0.3 e at most, in perchlorates, where our DFT code's match a calculation with all the electrons."}, "notes": ["Sites are numbered by element in the order of the structure's list, and are given only where an element's atoms differ by 0.05 e or more.", "A Bader charge is not an oxidation state: in a salt it's usually smaller, and in an alloy it also counts how the atoms share the space.", "Our own script averages the atoms' charges, and gives any maximum of the density on a bond between two like atoms of a non-metal or metalloid to those atoms.", "The values leave out spin–orbit coupling.", "The remaining notes are on the crystal's structure and ground state.", "The gap of a halide in r²SCAN+rVV10 is typically 25 to 35% too narrow, by our tests."], "values": {"mean_charges_e": {"Bi": 2.99, "F": -0.6}, "charges_of_unlike_sites_e": {"F1": -0.68, "F2": -0.58, "F3": -0.58}, "mean_basin_volumes_Å3": {"Bi": 12.0, "F": 15.4}}, "structure": {"cell": {"a": 5.129, "b": 9.486, "c": 7.578, "beta": 104.57}, "sites": [["Bi", "4c", 0.25, 0.25, 0], ["F", "4e", 0, 0.6706, 0.25], ["F", "8f", 0.055, 0.1467, 0.4486], ["F", "8f", 0.1739, 0.412, 0.1401]], "relaxed_in": "r²SCAN+rVV10", "starting_structure": "a calculated one from the Materials Project"}, "ground_state": {"method": "r²SCAN+rVV10", "program": "our DFT code", "energy_above_hull_meV_per_atom": 17, "magnetic_order": "none"}, "notes_on_the_results": {"notes": ["The remaining notes are on the crystal's structure and ground state.", "The crystal's relaxation began in space group P2_1/c with 24 atoms in the primitive cell, and ended within 0.03 Å of the higher symmetry of space group C2/c.", "The crystal lies 17 meV per atom above another structure of this formula, a measured one (COD 1537392) in space group I4/m."]}, "run_times": {"this_property": ["Our DFT code, r²SCAN+rVV10 single point with Bader charges (12 atoms, 245 k-points): 9 s on 16 vCPUs (AMD EPYC)."]}}